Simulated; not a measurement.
{"series": "Loss of X from Zn(Me-amd)X as a radical, in the gas", "what_changes": "the ligand X", "about": "These values are gathered from the members' own records, and the series may have further members that aren't given here. A pair of members is compared in the methods that have both. The methods disagree on it if two put it in opposite orders, each by more than any stated margin, and it's otherwise too close to tell if one is within that margin. Signs are counted likewise. A percentage is null where the mean size is within the margin. Agreement between methods doesn't show that they're right.", "quantities": [{"quantity": "the reaction's enthalpy at 298 K, in kJ/mol", "methods_and_checks": ["Single points, in Gaussian bases, on PBE0-D3(BJ) structures, with shared vibrational and spin–orbit terms. CCSD(T) is in a triple-zeta basis, with MP2's correction to quadruple zeta. A member may never have been made. The check that follows covers only the members that are marked as within it. On 36 measured main-group bond enthalpies (nearly all to H, halogens or alkyls, and none of them to Ga or In), ωB97M-V is off by a mean of 10 kJ/mol (3.1%), and passes the marks that were set beforehand."], "members": [{"member": "ZnMe(Me-amd) (X = Me)", "note": "Bonds like this one missed the check: ωB97M-V puts the first bonds of ZnEt2, CdMe2 and HgMe2 15 to 26% over their measured values, and CCSD(T) is high too.", "ωB97M-V": 311.8, "PBE0-D3(BJ)": 298.8, "r²SCAN-D4": 286.2, "ωB97M(2)": 312.4, "CCSD(T)": 316.9}, {"member": "ZnCl(Me-amd) (X = Cl)", "note": "It's within the check.", "ωB97M-V": 457.5, "PBE0-D3(BJ)": 449.7, "r²SCAN-D4": 450.4, "ωB97M(2)": 453.6, "CCSD(T)": 458.1}, {"member": "Zn(Me-amd)2 (X = Me-amd, N,N'-dimethylacetamidinato)", "note": "The DFT code warned of Me-amd in CCSD(T) (reference not lowest), so that method's value is less sure.", "ωB97M-V": 357.8, "PBE0-D3(BJ)": 344.0, "r²SCAN-D4": 336.8, "ωB97M(2)": 366.5, "CCSD(T)": 378.8}], "agreement": {"margin": 4.0, "all methods": {"on_each_member's_sign": {"agree": 3, "disagree": 0}, "on_each_pair's_order": {"agree": 3, "disagree": 0}}, "PBE0-D3(BJ) against ωB97M-V": {"on_each_member's_sign": {"agree": 3, "disagree": 0}, "on_each_pair's_order": {"agree": 3, "disagree": 0}, "mean_difference": -11.5, "mean_absolute_difference_as_percent_of_the_mean_size": 3.1, "mean_absolute_difference_in_changes_between_members_as_percent_of_their_mean_size": 4.1}, "r²SCAN-D4 against ωB97M-V": {"on_each_member's_sign": {"agree": 3, "disagree": 0}, "on_each_pair's_order": {"agree": 3, "disagree": 0}, "mean_difference": -17.9, "mean_absolute_difference_as_percent_of_the_mean_size": 4.8, "mean_absolute_difference_in_changes_between_members_as_percent_of_their_mean_size": 12.7}, "ωB97M(2) against ωB97M-V": {"on_each_member's_sign": {"agree": 3, "disagree": 0}, "on_each_pair's_order": {"agree": 3, "disagree": 0}, "mean_difference": 1.8, "mean_absolute_difference_as_percent_of_the_mean_size": 1.2, "mean_absolute_difference_in_changes_between_members_as_percent_of_their_mean_size": 8.6}, "CCSD(T) against ωB97M-V": {"on_each_member's_sign": {"agree": 3, "disagree": 0}, "on_each_pair's_order": {"agree": 3, "disagree": 0}, "mean_difference": 8.9, "mean_absolute_difference_as_percent_of_the_mean_size": 2.4, "mean_absolute_difference_in_changes_between_members_as_percent_of_their_mean_size": 14.0}}}, {"quantity": "the length of the bond that breaks, in Å", "methods_and_checks": ["Relaxed in PBE0-D3(BJ), in the DFT code. On 33 measured gas-phase bond lengths, PBE0-D3(BJ) is off by a mean of 0.009 Å (0.5%), and passes the marks that were set beforehand."], "members": [{"member": "ZnMe(Me-amd) (X = Me)", "PBE0-D3(BJ)": 1.934}, {"member": "ZnCl(Me-amd) (X = Cl)", "PBE0-D3(BJ)": 2.107}]}]}